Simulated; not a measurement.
{"formula": "As2Se3", "space_group": "P2_1/c", "property": "a dopant's or impurity's charge states, levels and formation energy", "of": {"defect": "interstitial Li"}, "series": ["Guests between the atoms in As2Se3 (P2_1/c)", "Li between the atoms in different crystals"], "results": {"r²SCAN+rVV10": {"method": {"name": "r²SCAN+rVV10 supercell at one k-point, searched from several starting structures in PBEsol, with more supplied afterwards, corrected for its size, and set against HSE06's band edges, with the energies of the states that are stable or nearly so from a larger supercell of 120 atoms at four k-points", "program": "VASP 6.6.1 for the supercells and the alignment of the band edges, and our DFT code for the host's permittivities, gap in HSE06 and competing phases, with our own scripts for the search, the relaxations and the size correction", "known_error": "As it's run here, against 10 measured levels of interstitials (all in Si or Ge), this method was 0.08 eV off on average, or 7% of the gap (18% at worst), where guessing mid-gap is 27% off. Any that it didn't find in the gap (2) count as at its edge. That passed our mark. The tests of the method as it's run here weren't blind: the calculation, and our rules for which values count, were refined after results on those cases had been seen, though nothing was fitted to them. Formation energies were checked only for 8 interstitial 3d metals in Si, and were 0.43 eV (16%) from measured ones on average, and mostly too low.", "formation_energies": "They are VASP's, all shifted by under 0.01 eV, which is our DFT code's difference from it on single points at a charge of +1, each with its own elements. That is because VASP's PAW files here are lighter."}, "values": {"host_band_gap_in_HSE06_eV": 2.0, "stable_charges": [1], "further_charges_may_be_stable": true, "transition_levels": [], "formation_energy_with_fermi_level_at_valence_band_top_eV": {"+1": -0.58}, "formation_energy_with_fermi_level_in_mid_gap_eV": 0.42, "growth_for_these_energies": {"favours_the_defect": "most", "chemical_potentials_from_elements_at_0_K_eV": {"Li": -2.1}, "in_equilibrium_with": ["elemental As", "solid LiAsSe₂ from the Materials Project"]}}, "bader_charges": {"method": "Bader's partition of r²SCAN+rVV10's density in our DFT code, on VASP's structures and spins, in units of e. They are usually much smaller than formal charges.", "by_the_cell's_charge": {"+1": {"guest": 0.89, "nearest_neighbours": [{"element": "Se", "count": 6, "mean_charge": -0.45}]}, "−3": {"guest": 0.88, "nearest_neighbours": [{"element": "As", "count": 1, "mean_charge": -0.06, "in_the_perfect_crystal": 0.53}, {"element": "Se", "count": 3, "mean_charge": -0.66}]}}}, "second_code": {"method": "Our DFT code repeated the stable states in r²SCAN+rVV10 as single points on VASP's structures and spins, with its own PAW files and its own energies of the elements. It then searched each for a lower electronic state, with the spin free and the atoms held. The structures, the band edges, any change in a larger supercell and any hydrogen-like estimate are taken from the first calculation, so those aren't checked.", "formation_energy_from_the_elements_in_mid_gap": {"VASP_eV": -1.68, "dft_eV": -1.68, "difference_as_percent": -0.2}, "search_by_charge": {"+1": "It found no state more than 0.05 eV lower.", "−3": "It found no state more than 0.05 eV lower."}}}, "HSE06": {"method": {"name": "HSE06 supercell at one k-point, with the atoms relaxed from where r²SCAN+rVV10 left them after a search in PBEsol, and from the structures that were supplied afterwards, and corrected for its size, with r²SCAN+rVV10's changes of energy in a larger supercell of 120 atoms at four k-points", "program": "Our DFT code, after the semilocal runs in VASP 6.6.1, with our own scripts for the search, the relaxations and the size correction", "known_error": "As it's run here, against 9 measured levels of interstitials (all in Si or Ge), this method was 0.13 eV off on average, or 12% of the gap (28% at worst), where guessing mid-gap is 26% off. Any that it didn't find in the gap (2) count as at its edge. That missed our pass mark, since it lacked over a fifth of the levels. It gave no value for 1 more. The tests of the method as it's run here weren't blind: the calculation, and our rules for which values count, were refined after results on those cases had been seen, though nothing was fitted to them."}, "values": {"host_band_gap_eV": 2.04, "stable_charges": [1], "further_charges_may_be_stable": true, "transition_levels": []}}, "DD-RSH-CAM": {"method": {"name": "DD-RSH-CAM supercell at one k-point, with the atoms relaxed from where r²SCAN+rVV10 left them after a search in PBEsol, and from the structures that were supplied afterwards, and corrected for its size, with r²SCAN+rVV10's changes of energy in a larger supercell of 120 atoms at four k-points", "program": "Our DFT code, after the semilocal runs in VASP 6.6.1, with our own scripts for the search, the relaxations and the size correction", "known_error": "As it's run here, against 9 measured levels of interstitials (all in Si or Ge), this method was 0.23 eV off on average, or 20% of the gap (54% at worst), and mostly too high, where guessing mid-gap is 26% off. Any that it didn't find in the gap (2) count as at its edge. That missed our pass mark, since it lacked over a fifth of the levels. It gave no value for 1 more. The tests of the method as it's run here weren't blind: the calculation, and our rules for which values count, were refined after results on those cases had been seen, though nothing was fitted to them."}, "values": {"host_band_gap_eV": 2.16, "stable_charges": [1], "further_charges_may_be_stable": true, "transition_levels": []}}}, "formation_energy_from_the_elements_in_mid_gap": {"about": "The guest comes from its element at 0 K, and any atom that it replaces returns to its own, so no compound limits their chemical potentials. The Fermi level is in the middle of HSE06's gap, and each method has its own lowest charge there. The elements have r²SCAN's structures and magnetic orders in each method, but for weak moments and moves worth under 0.05 eV, and any change that r²SCAN found in a larger supercell is added in each. Unless it's noted otherwise, the r²SCAN and rev-vdW-DF2 values are VASP's, shifted by our DFT code's difference from it on single points in r²SCAN. The HSE06 value comes from the same code and supercells as its levels, with no dispersion forces. The rev-vdW-DF2 value comes from single points in VASP on r²SCAN's structures and spins, at each charge within 0.5 eV of the lowest in r²SCAN. HSE06's and rev-vdW-DF2's formation energies haven't been checked against measurements.", "r²SCAN+rVV10": {"program": "VASP, shifted towards our DFT code", "charge": 1, "energy_eV": -1.68}, "HSE06": {"program": "our DFT code", "charge": 1, "energy_eV": -1.61, "by_charge_with_fermi_level_at_valence_band_top_eV": {"+1": -2.63}}, "rev-vdW-DF2": {"program": "VASP, shifted towards our DFT code", "charge": 1, "energy_eV": -1.69}, "agreement": {"on_the_sign": "they agree", "spread_eV": 0.08, "spread_as_percent_of_the_mean_size": 5}}, "explaining_quantities": {"about": "These are for the first supercell, and the charges that came out stable, except those whose energy is only an estimate. Each functional relaxes from the last one's structure, and stops once it's predicted to gain under 8 meV more (16 in r²SCAN, after its first step), so distances may be a few hundredths of an Å off its own minimum, or still the last one's. One k-point can split bonds that should be equal, by as much as 6% for a soft centre in a narrow gap, and so a splitting of that size doesn't show a real distortion. A guest's move off its site may be false too. Orbitals are Kohn–Sham ones at the supercell's one k-point, which misses the band edges, and count from that functional's own valence-band top with no correction for the cell's charge, so they aren't transition levels. The nearest atoms needn't all be bonded.", "host_band_edges_on_r²SCAN+rVV10's_structure_with_the_mean_potentials_aligned": {"r²SCAN+rVV10": {"valence_band_top_eV": 0.0, "conduction_band_bottom_eV": 1.48}, "HSE06": {"valence_band_top_eV": -0.25, "conduction_band_bottom_eV": 1.75}}, "host_static_permittivity_in_r²SCAN_principal_values": [7.4, 12.0, 14.9], "r²SCAN+rVV10": {"moments_and_shares": "within VASP's atomic spheres", "by_charge": {"+1": {"no_atom_moved_in_this_functional": true, "nearest_atoms_Å": {"Se": [2.63, 2.63, 2.65, 2.66, 2.86, 2.9]}, "largest_move_of_a_host_atom_Å": 0.19, "the_cell's_moment_μB": 0, "highest_filled_orbital": {"eV": -0.19, "percent_on_the_guest": 0}, "lowest_empty_orbital": {"eV": 1.56, "percent_on_the_guest": 0}}, "-3": {"is_settled": false, "nearest_atoms_Å": {"Se": [2.51, 2.51, 2.55], "As": [2.77]}, "largest_move_of_a_host_atom_Å": 2.46, "the_cell's_moment_μB": 0, "highest_filled_orbital": {"eV": 0.31, "percent_on_the_guest": 1}, "lowest_empty_orbital": {"eV": 1.62, "percent_on_the_guest": 0}}}}, "HSE06": {"moments_and_shares": "Hirshfeld's and Voronoi's, in our DFT code", "by_charge": {"+1": {"nearest_atoms_Å": {"Se": [2.65, 2.65, 2.65, 2.66, 2.86, 2.89]}, "largest_move_of_a_host_atom_Å": 0.18, "the_cell's_moment_μB": 0, "highest_filled_orbital": {"eV": -0.21, "percent_on_the_guest": 0}, "lowest_empty_orbital": {"eV": 2.14, "percent_on_the_guest": 0}}, "-3": {"is_settled": false, "nearest_atoms_Å": {"Se": [2.49, 2.49, 2.54], "As": [2.78]}, "largest_move_of_a_host_atom_Å": 2.46, "the_cell's_moment_μB": 0, "highest_filled_orbital": {"eV": 0.39, "percent_on_the_guest": 2}, "lowest_empty_orbital": {"eV": 2.19, "percent_on_the_guest": 0}}}}, "DD-RSH-CAM": {"moments_and_shares": "Hirshfeld's and Voronoi's, in our DFT code", "by_charge": {"+1": {"nearest_atoms_Å": {"Se": [2.64, 2.65, 2.65, 2.66, 2.86, 2.89]}, "largest_move_of_a_host_atom_Å": 0.18, "the_cell's_moment_μB": 0, "highest_filled_orbital": {"eV": -0.22, "percent_on_the_guest": 0}, "lowest_empty_orbital": {"eV": 2.28, "percent_on_the_guest": 1}}, "-3": {"is_settled": false, "nearest_atoms_Å": {"Se": [2.49, 2.49, 2.54], "As": [2.78]}, "largest_move_of_a_host_atom_Å": 2.46, "the_cell's_moment_μB": 0, "highest_filled_orbital": {"eV": 0.38, "percent_on_the_guest": 2}, "lowest_empty_orbital": {"eV": 2.33, "percent_on_the_guest": 0}}}}}, "structure": {"host": {"relaxed_in": "r²SCAN+rVV10", "relaxed_by": "our DFT code", "cell": {"a": 4.322, "b": 9.996, "c": 12.807, "beta": 109.2}, "sites": [["As", "4e", 0.108, 0.1757, 0.4892], ["As", "4e", 0.3747, 0.1973, 0.7645], ["Se", "4e", 0.1281, 0.6193, 0.5974], ["Se", "4e", 0.3178, 0.0911, 0.3468], ["Se", "4e", 0.4401, 0.702, 0.3782]], "starting_structure": "a measured one from the Crystallography Open Database"}, "defect_in_r²SCAN+rVV10": {"supercell_vectors_Å": [[0.0, 9.996, 0.0], [0.104, 0.0, 12.094], [12.967, 0.0, 0.006]], "the_16_nearest_atoms_from_the_guest_by_charge_Å": {"+1": [["Se", -0.24, 2.2, 1.42], ["Se", 0.21, -2.18, -1.46], ["Se", -2.01, -1.17, 1.26], ["Se", 1.99, 1.19, -1.3], ["Se", 2.33, -1.23, 1.11], ["Se", -2.35, 1.23, -1.16], ["As", -0.41, -1.98, 2.92], ["As", 0.39, 2.0, -2.96], ["As", 1.66, -3.34, 0.18], ["As", -1.69, 3.34, -0.22], ["As", 2.65, 3.23, -0.18], ["As", -2.68, -3.22, 0.15], ["Se", 0.14, -4.11, 1.92], ["Se", -0.17, 4.12, -1.95], ["Se", 2.01, 0.92, 4.13], ["Se", -2.06, -0.92, -4.16]], "-3, not settled": [["Se", -1.37, 1.32, -1.63], ["Se", 0.68, 2.02, 1.34], ["Se", -1.43, -1.11, 1.8], ["As", 1.81, -1.33, 1.62], ["As", 0.05, 0.25, -3.14], ["As", -1.67, 1.04, 2.75], ["Se", 3.13, 0.87, -1.41], ["Se", -1.34, -2.74, -1.87], ["As", 2.07, 0.83, 2.79], ["As", -3.9, 0.1, 0.05], ["As", 1.38, -3.75, -0.25], ["Se", -3.26, 2.08, 1.19], ["Se", 0.68, 4.16, -1.26], ["As", -2.92, -3.5, -0.17], ["Se", 2.96, -2.92, -1.92], ["Se", 4.21, -1.48, 1.61]]}}}, "notes": {"on all the methods": ["Charges from +1 to −3 were calculated, in a supercell of 60 atoms whose images lie 10.0 Å apart. There, at one mean-value k-point, away from Γ, VASP relaxed 106 defect structures with PBEsol, and then, with r²SCAN+rVV10, the best at each charge that the defect held. A relaxation stops, often at its first step in the second functional, once it is predicted to gain under 4 meV more in the first or 8 meV in the second (16 after its first step), and that gain is counted. One that runs out of steps may have up to 50 meV left. The size correction (after Kumagai and Oba) uses a static permittivity of 7.4 to 14.9 by axis. Of the structures in PBEsol, 60 began from random places, at charges of +1, 0 and −1, and eleven of these came to no usable end. An earlier best structure at each such charge was also relaxed further in PBEsol, towards a tolerance of 0.2 meV. Where PBEsol left other forms near the best there, the lowest few were relaxed in r²SCAN+rVV10 too. Last, three in PBEsol began from the best structure of a nearby charge. That stage found no clearly lower state that is counted. Since the first supercell's size can decide between close structures, three more of them, at a charge of −1, were relaxed in r²SCAN+rVV10 in a larger one too. No clearly lower state came of that. After all that, two more structures were supplied, since other runs of ours suggested a lower state or a further stable charge. At −2 and −3 there were two that we had reached by relaxations, at this charge or others, from a starting structure with the guest in a host atom's place and that atom beside it. Each was relaxed in r²SCAN+rVV10 in the first supercell and, if it was sound there, in the larger one, which decides. At −2 and −3 it gave the only state that the defect holds by itself in r²SCAN+rVV10. This study's search in PBEsol hadn't reached −2 and −3. Each form that we had reached so was also tried in PBEsol at any nearby charge where it seemed promising, and only the best were supplied.", "But for what was supplied, only its likeliest places and some random ones were calculated, so a lower one may have been missed.", "A guest that takes a host atom's site, and leaves that atom between the others, can count as this defect too, but the search often misses such forms. The values aren't compared with those of the two as separate defects, which may cost less.", "At a charge of −3 it has in effect taken one As's site in the first supercell, so the atom without a site is the host's.", "Only the nearest neighbours are listed, so longer bonds may be left out.", "Every value leaves out spin–orbit coupling, which in r²SCAN+rVV10 hardly changes the host's gap.", "The host was relaxed with its symmetry kept. On a coarser k-mesh that both codes took, VASP's gap with the supercell's PAW files differs from our DFT code's in HSE06 by −0.006 eV (−0.3%), and in DD-RSH-CAM by +0.011 eV (+0.5%).", "DD-RSH-CAM's share of exact exchange comes from the electronic permittivity in r²SCAN, and wasn't made self-consistent. Fitted to the screening in the random-phase approximation on r²SCAN's bands, its inverse range is 1.20 Å⁻¹.", "The search can still miss a lower structure. In 91 settled defects of a random sample, twelve further random starting structures at each charge that they held lowered the least energy at some Fermi level by over 0.1 eV in 11, in r²SCAN's first supercell. The median of those falls was 0.4 eV (17% of the gap), and the largest 1.9 eV. Counting unstable charges too, 27 of 424 states fell by over 0.1 eV. This record's search had one more round than was tested there, and how often that still misses a structure wasn't measured.", "To scale any error here, 0.1 eV is 5% of this crystal's gap in HSE06. The tests and other runs of ours that the methods' notes cite mostly used earlier builds of the programs."], "on r²SCAN+rVV10": ["Aligned by the mean electrostatic potential, HSE06's valence-band top lies 0.25 eV below r²SCAN+rVV10's, and its conduction-band bottom 0.26 eV above r²SCAN+rVV10's, whose gap is 1.48 eV with the supercell's settings. Unless it is said below, a deep level stays put while those edges move, so its depth changes by that edge's shift.", "With r²SCAN+rVV10, VASP also relaxed the states that are stable or nearly so in a larger supercell, of 120 atoms whose images lie 15.7 Å apart, and corrected them likewise. That changed their energies by +0.01 eV at +1, −0.21 eV at 0, 0.00 eV at −1, +0.04 eV at −2 and +0.07 eV at −3. In that cell they and the perfect crystal were last relaxed with four k-points in place of one, which by itself changed their energies by up to 0.04 eV, except that a state with a trapped or a widely spread carrier kept one, and takes that change from a state without it. The results include those changes, while the structures and the relaxation that follows a capture are the first cell's. Any other charge takes the change of the nearest one that was repeated. Counting from the valence-band top, the first cell alone gave (+1/−3) at 1.69 eV. Not all of that is settled.", "At a charge of +1, it has 6 Se at 2.63 to 2.90 Å. At a charge of −3, it has 3 Se at 2.51 to 2.55 Å and 1 As at 2.77 Å, and one As atom has moved 2.5 Å away from it.", "At a charge of −1 it or the atoms near it can rearrange, but the best such structure that was found misses being stable by 0.21 eV where it comes nearest: it has 3 As at 2.53 to 3.08 Å and 3 Se at 2.56 to 2.77 Å, and one As atom has moved 0.9 Å away from it.", "From its element at 0 K, whatever else that would form, it costs 2.10 eV less.", "The following capture's numbers are only for information, and aren't settled, since the energy of one of its two charges isn't. At a charge of −3 the defect can capture a hole from the valence-band top, which frees 1.32 eV. The atoms then move, by 5.7 amu^½ Å in mass-weighted distance, and give 0.23 eV to phonons, so the emission peaks at 1.09 eV. By the forces that set off that motion, the phonons' mean energy is 12 meV, and so the Huang–Rhys factor is 19. That makes the band 0.13 eV wide at half its height in the cold, and 0.26 eV at 300 K. The two states' parabolas cross 1.3 eV up, which is the classical barrier to capture without light. Any error in HSE06's gap passes into these energies. This capture is at the level (−2/−3), 1.32 eV above the valence-band top and 0.67 eV below the conduction-band bottom. That isn't among the levels above, since the state at a charge of −2 misses being stable by 0.39 eV where it comes nearest. In that state, with one unpaired electron and 58% of the atoms' spin on one Se and one As, it has 3 Se at 2.48 to 2.58 Å and 1 As at 2.75 Å, and one As atom has moved 2.4 Å away from it.", "At a charge of +1 and −1 at least one starting structure didn't settle, or moved atoms too far out for this cell, and is left out. At a charge of −3 the defect has more electrons than its kind usually holds. The extra electrons may be trapped on the host's atoms beside it, and no run shows whether they would be lower if trapped far away. The study stops at a charge of −3, though the defect may have room for more electrons. So a level may be missing, and the formation energy too high where the Fermi level is high.", "A charge more negative than 0 would be unusual for this defect, and isn't counted. Whether a charge more negative than +1 is stable isn't known, since that turns on an energy that this method can't give.", "These numbers aren't settled, and are only for information. With the Fermi level at the valence-band top, the formation energy came out at 3.05 eV at a charge of −1, 4.95 eV at −2 and 6.27 eV at −3. Counted from the valence-band top, the runs put the level (+1/−3) at 1.71 eV.", "With the Fermi level less than 0.58 eV above the valence-band top its energy is below zero, so it would form until it had pushed the Fermi level back.", "The chemical potentials rest on energies at 0 K in r²SCAN+rVV10, by our DFT code, of the elements, the host and any competing phases, each relaxed within its symmetry and searched for lower magnetic states in small cells. Those phases were picked from lists of known and predicted crystals by earlier calculations and learned potentials' estimates, so one may have been missed. Unmeasured cells that seem to be only the host with a little of the guest weren't counted."], "on HSE06": ["Our DFT code then relaxed the perfect cell and five of the defect's structures in HSE06, on the same lattice but without dispersion forces. The perfect cell's atoms moved by up to 0.03 Å, which gained 0.11 eV, and the defect's structures were given the same moves beforehand. The valence-band top and the gap of 2.04 eV are HSE06's by our DFT code for the crystal's own cell, whose atoms were relaxed likewise, but on a k-mesh and with its symmetry kept. That widened the gap by 0.04 eV.", "The study in r²SCAN has these doubts. A charge more negative than 0 would be unusual for this defect, and isn't counted. Whether a charge more negative than +1 is stable isn't known, since that turns on an energy that this method can't give. The hybrid started only from what was supplied, and from that study's structures, so a level beside a charge of −3 isn't settled here either.", "At each structure's end our DFT code searched for a lower electronic state, with the net spin free. The atoms were held in that search, so it can miss a state that is lower only once they have moved. For the states that count it found none more than 0.03 eV lower.", "Last, this hybrid relaxed the defect straight from each supplied structure. At −2 and −3 that gave the state that counts, whose gain on relaxing is from there.", "With r²SCAN+rVV10, VASP also relaxed the states that are stable or nearly so in a larger supercell, of 120 atoms whose images lie 15.7 Å apart, and corrected them likewise. That changed their energies by +0.01 eV at +1, −0.21 eV at 0, 0.00 eV at −1, +0.04 eV at −2 and +0.07 eV at −3. In that cell they and the perfect crystal were last relaxed with four k-points in place of one, which by itself changed their energies by up to 0.04 eV, except that a state with a trapped or a widely spread carrier kept one, and takes that change from a state without it. HSE06 wasn't run in that cell, and its energies at those charges are given the same changes. Any other charge takes the change of the nearest one that was repeated.", "As the Fermi level rises through the gap, the defect's charge seems to go from +1 to −3. (+1/−3) isn't settled, and came out 1.81 eV above the valence-band top and 0.23 eV below the conduction-band bottom. It takes more than one electron at once (negative U), and there the charge 0 lies 0.15 eV higher by a hydrogen-like estimate, −1 lies 0.20 eV higher and −2 lies 0.40 eV higher.", "Counting from the valence-band top, the study from r²SCAN+rVV10's energies, in HSE06's gap of 2.00 eV on r²SCAN's structure, has (+1/−3) at 1.71 eV. Not all of that study's levels are settled.", "At a charge of +1, it has 6 Se at 2.65 to 2.89 Å. At a charge of −3, it has 3 Se at 2.49 to 2.54 Å and 1 As at 2.78 Å, and one As atom has moved 2.5 Å away from it.", "At a charge of −1 it can rearrange, but the best such structure that was found misses being stable by 0.20 eV where it comes nearest: it has 3 As at 2.53 to 3.08 Å and 3 Se at 2.56 to 2.75 Å, and one As atom has moved 0.9 Å away from it.", "The defect's own relaxation in HSE06 gained 0.01 eV at +1, 0.02 eV at 0, 0.04 eV at −1, 0.04 eV at −2 and 0.04 eV at −3.", "The following capture's numbers are only for information, and aren't settled, since one of its two states isn't counted as stable. At a charge of −3 the defect can capture a hole from the valence-band top, which frees 1.41 eV. The atoms then move, by 6.5 amu^½ Å in mass-weighted distance, and give 0.36 eV to phonons, so the emission peaks at 1.05 eV. By the forces that set off that motion, the phonons' mean energy is 12 meV, and so the Huang–Rhys factor is 29. That makes the band 0.16 eV wide at half its height in the cold, and 0.32 eV at 300 K. The two states' parabolas cross 0.77 eV up, which is the classical barrier to capture without light. Any error in HSE06's gap passes into these energies. This capture is at the level (−2/−3), 1.41 eV above the valence-band top and 0.63 eV below the conduction-band bottom. That isn't among the levels above, since the state at a charge of −2 misses being stable by 0.40 eV where it comes nearest. In that state, with one unpaired electron and 60% of the atoms' spin on one As and one Se, it has 3 Se at 2.47 to 2.56 Å and 1 As at 2.75 Å, and one As atom has moved 2.3 Å away from it.", "At a charge of +1 and −1 at least one starting structure didn't settle, or moved atoms too far out for this cell, and is left out. That near the conduction-band bottom, and at so high a charge, (+1/−3) may not lie in the gap at all, given the error of the correction for the cell's size. At a charge of −3 the defect has more electrons than its kind usually holds. The extra electrons may be trapped on the host's atoms beside it, and no run shows whether they would be lower if trapped far away. The study stops at a charge of −3, though the defect may have room for more electrons. So a level may be missing where the Fermi level is high."], "on DD-RSH-CAM": ["Our DFT code then relaxed the perfect cell and five of the defect's structures in DD-RSH-CAM, on the same lattice but without dispersion forces. The perfect cell's atoms moved by up to 0.03 Å, which gained 0.12 eV, and the defect's structures were given the same moves beforehand. The valence-band top and the gap of 2.16 eV are DD-RSH-CAM's by our DFT code for the crystal's own cell, whose atoms were relaxed likewise, but on a k-mesh and with its symmetry kept. That widened the gap by 0.04 eV. DD-RSH-CAM's share of exact exchange falls from 100% at short range to 11% at long range, which is the inverse of the crystal's electronic permittivity, and is half way between at 0.4 Å.", "The study in r²SCAN has these doubts. A charge more negative than 0 would be unusual for this defect, and isn't counted. Whether a charge more negative than +1 is stable isn't known, since that turns on an energy that this method can't give. The hybrid started only from what was supplied, and from that study's structures, so a level beside a charge of −3 isn't settled here either.", "At each structure's end our DFT code searched for a lower electronic state, with the net spin free. The atoms were held in that search, so it can miss a state that is lower only once they have moved. For the states that count it found none more than 0.03 eV lower.", "Last, this hybrid relaxed the defect straight from each supplied structure. At −2 and −3 that gave the state that counts, whose gain on relaxing is from there.", "With r²SCAN+rVV10, VASP also relaxed the states that are stable or nearly so in a larger supercell, of 120 atoms whose images lie 15.7 Å apart, and corrected them likewise. That changed their energies by +0.01 eV at +1, −0.21 eV at 0, 0.00 eV at −1, +0.04 eV at −2 and +0.07 eV at −3. In that cell they and the perfect crystal were last relaxed with four k-points in place of one, which by itself changed their energies by up to 0.04 eV, except that a state with a trapped or a widely spread carrier kept one, and takes that change from a state without it. DD-RSH-CAM wasn't run in that cell, and its energies at those charges are given the same changes. Any other charge takes the change of the nearest one that was repeated.", "As the Fermi level rises through the gap, the defect's charge seems to go from +1 to −3. (+1/−3) isn't settled, and came out 1.87 eV above the valence-band top and 0.28 eV below the conduction-band bottom. It takes more than one electron at once (negative U), and there the charge 0 lies 0.20 eV higher by a hydrogen-like estimate, −1 lies 0.20 eV higher and −2 lies 0.40 eV higher.", "Counting from the valence-band top, the study from r²SCAN+rVV10's energies, in HSE06's gap of 2.0 eV, has (+1/−3) at 1.71 eV. That puts (+1/−3) 0.29 eV below HSE06's conduction-band bottom. Not all of that study's levels are settled.", "At a charge of +1, it has 6 Se at 2.64 to 2.89 Å. At a charge of −3, it has 3 Se at 2.49 to 2.54 Å and 1 As at 2.78 Å, and one As atom has moved 2.5 Å away from it.", "At a charge of −1 it can rearrange, but the best such structure that was found misses being stable by 0.20 eV where it comes nearest: it has 3 As at 2.53 to 3.09 Å and 3 Se at 2.56 to 2.75 Å, and one As atom has moved 0.9 Å away from it.", "The defect's own relaxation in DD-RSH-CAM gained 0.01 eV at +1, 0.02 eV at 0, 0.04 eV at −1, 0.03 eV at −2 and 0.03 eV at −3.", "The following capture's numbers are only for information, and aren't settled, since one of its two states isn't counted as stable. At a charge of −3 the defect can capture a hole from the valence-band top, which frees 1.47 eV. The atoms then move, by 6.4 amu^½ Å in mass-weighted distance, and give 0.34 eV to phonons, so the emission peaks at 1.13 eV. By the forces that set off that motion, the phonons' mean energy is 12 meV, and so the Huang–Rhys factor is 28. That makes the band 0.15 eV wide at half its height in the cold, and 0.32 eV at 300 K. The two states' parabolas cross 0.93 eV up, which is the classical barrier to capture without light. Any error in DD-RSH-CAM's gap passes into these energies. This capture is at the level (−2/−3), 1.47 eV above the valence-band top and 0.68 eV below the conduction-band bottom. That isn't among the levels above, since the state at a charge of −2 misses being stable by 0.40 eV where it comes nearest. In that state, with one unpaired electron and 60% of the atoms' spin on one As and one Se, it has 3 Se at 2.47 to 2.56 Å and 1 As at 2.75 Å, and one As atom has moved 2.4 Å away from it.", "At a charge of +1 and −1 at least one starting structure didn't settle, or moved atoms too far out for this cell, and is left out. That near the conduction-band bottom, and at so high a charge, (+1/−3) may not lie in the gap at all, given the error of the correction for the cell's size. At a charge of −3 the defect has more electrons than its kind usually holds. The extra electrons may be trapped on the host's atoms beside it, and no run shows whether they would be lower if trapped far away. The study stops at a charge of −3, though the defect may have room for more electrons. So a level may be missing where the Fermi level is high."]}, "run_times": ["HSE06 single point, with a search for lower states, in our DFT code (60 atoms): 703 s on 8 vCPUs (Intel Xeon).", "HSE06 relaxation, with a search for lower states, in our DFT code, 4 runs (60 to 61 atoms): 354 to 2,135 s each on 8 vCPUs (AMD EPYC, Intel Xeon).", "HSE06 band edges of the host in our DFT code (20 atoms): 18 s on 16 vCPUs (AMD EPYC).", "HSE06 relaxation of the host's own cell in our DFT code (20 atoms): 133 s on 8 vCPUs (Intel Xeon).", "HSE06 band edges of the host in our DFT code (20 atoms): 52 s on 8 vCPUs (AMD EPYC).", "DD-RSH-CAM single point, with a search for lower states, in our DFT code (60 atoms): 956 s on 8 vCPUs (Intel Xeon).", "DD-RSH-CAM relaxation, with a search for lower states, in our DFT code, 4 runs (60 to 61 atoms): 603 to 1,836 s each on 8 vCPUs (Intel Xeon).", "DD-RSH-CAM band edges of the host in our DFT code (20 atoms): 24 s on 16 vCPUs (AMD EPYC).", "DD-RSH-CAM relaxation of the host's own cell in our DFT code (20 atoms): 84 s on 8 vCPUs (AMD EPYC).", "DD-RSH-CAM band edges of the host in our DFT code (20 atoms): 127 s on 8 vCPUs (Intel Xeon).", "HSE06 relaxation, with a search for lower states, in our DFT code, 2 runs (61 atoms): 20 to 21 s each on one H100.", "HSE06 single point, with a search for lower states, in our DFT code (61 atoms): 17 s on one H100.", "DD-RSH-CAM relaxation, with a search for lower states, in our DFT code, 2 runs (61 atoms): 27 to 51 s each on one H100.", "DD-RSH-CAM single point, with a search for lower states, in our DFT code (61 atoms): 26 s on one H100.", "HSE06 single point of a reference in our DFT code (1 atoms): 7 s on 8 vCPUs (AMD EPYC).", "r²SCAN+rVV10 single point, with a search for lower states, in our DFT code, 3 runs (60 to 61 atoms): 99 to 206 s each on 8 vCPUs (AMD EPYC 9755, Intel Xeon).", "r²SCAN+rVV10 single point of a reference in our DFT code (1 atoms): 7 s on 8 vCPUs (Intel Xeon)."]}